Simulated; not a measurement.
{"series": "Pb at the interfaces of Cu (fcc)", "what_changes": "the other material or the faces that meet", "about": "These values are gathered from the members' own records, and the series may have further members that aren't given here. A pair of members is compared in the methods that have both. The methods disagree on it if two put it in opposite orders, each by more than any stated margin, and it's otherwise too close to tell if one is within that margin. Signs are counted likewise. A percentage is null where the mean size is within the margin. Agreement between methods doesn't show that they're right.", "quantities": [{"quantity": "segregation energy, in eV: the guest's lowest form at the interface less its lowest in the bulk, so negative where it's bound", "methods_and_checks": ["r²SCAN relaxations, from a learned potential's search, with the other methods as single points on those structures, scaled to their own lattices. They're at 0 K, with one guest in a small periodic cell. In our tests on 6 cases at interfaces, twice the area moved the lowest segregation energy by 0.04 eV on average (8% of the mean size, and at most 0.11 eV), and the change in the work of separation by 0.07 eV on average (8% of the mean size, and at most 0.18 eV). Harder searches on other potentials found a form over 0.05 eV lower, in the bulk or at the interface, in none of 20 random cases, and on the faces in 4 of 20. None of those tests had a compound wire or SiO2. Too few measurements could be compared to pass or fail our segregation energies at interfaces. Against the only one, a loosely measured enthalpy at Al's interface with Al₂O₃, r²SCAN bound the guest too weakly, by 57% of the measured size."], "members": [{"member": "coincidence interface of Cu(111) with N-terminated TiN(111)", "r²SCAN": 0.12, "PBEsol": 0.05, "RPBE": 0.0}, {"member": "coincidence interface of Cu(111) with β-Si3N4(0001)", "r²SCAN": -0.82, "PBEsol": -0.83, "RPBE": -0.82}], "agreement": {"margin": 0.05, "all methods": {"on_each_member's_sign": {"agree": 1, "disagree": 0, "too_close_to_tell": 1}, "on_each_pair's_order": {"agree": 1, "disagree": 0}}, "PBEsol against r²SCAN": {"on_each_member's_sign": {"agree": 1, "disagree": 0, "too_close_to_tell": 1}, "on_each_pair's_order": {"agree": 1, "disagree": 0}, "mean_difference": -0.04, "mean_absolute_difference_as_percent_of_the_mean_size": 8.5, "mean_absolute_difference_in_changes_between_members_as_percent_of_their_mean_size": 6.4}, "RPBE against r²SCAN": {"on_each_member's_sign": {"agree": 1, "disagree": 0, "too_close_to_tell": 1}, "on_each_pair's_order": {"agree": 1, "disagree": 0}, "mean_difference": -0.06, "mean_absolute_difference_as_percent_of_the_mean_size": 12.8, "mean_absolute_difference_in_changes_between_members_as_percent_of_their_mean_size": 12.8}}}, {"quantity": "change in the ideal work of separation, in eV for each guest, when the interface is parted into two free faces, with the guest on the face of the wire", "methods_and_checks": ["r²SCAN relaxations, from a learned potential's search, with the other methods as single points on those structures, scaled to their own lattices. They're at 0 K, with one guest in a small periodic cell. In our tests on 6 cases at interfaces, twice the area moved the lowest segregation energy by 0.04 eV on average (8% of the mean size, and at most 0.11 eV), and the change in the work of separation by 0.07 eV on average (8% of the mean size, and at most 0.18 eV). Harder searches on other potentials found a form over 0.05 eV lower, in the bulk or at the interface, in none of 20 random cases, and on the faces in 4 of 20. None of those tests had a compound wire or SiO2. This sort missed its lab check, of the sign of a guest's effect on adhesion. With the guest in the lowest form that counted on either face, r²SCAN (in some cases r²SCAN+rVV10) had the right sign in 12 of 13 cases where it lowers a measured adhesion, and in 6 of 11 where it raises one (3 of 11 before we found values on oxides' faces unsound, and stopped counting them). With the guest kept on the wire's face those were 9 of 13 and 9 of 11. Most of the measurements are loose, and a bare face can be far more reactive than a real one."], "members": [{"member": "coincidence interface of Cu(111) with N-terminated TiN(111)", "r²SCAN": -2.5, "PBEsol": -2.32, "RPBE": -2.02}, {"member": "coincidence interface of Cu(111) with β-Si3N4(0001)", "note": "The clean Cu parts more easily within itself, so this isn't where the joint would break, and its own atoms may also gain by staying on the other face. So its faces are metastable, and the value of a guest that disturbs them is unsure by up to about 0.7 eV. The bare Si3N4 is rough and soft. ", "r²SCAN": -1.81, "PBEsol": -1.72, "RPBE": -1.39}], "agreement": {"margin": 0.05, "all methods": {"on_each_member's_sign": {"agree": 2, "disagree": 0}, "on_each_pair's_order": {"agree": 1, "disagree": 0}}, "PBEsol against r²SCAN": {"on_each_member's_sign": {"agree": 2, "disagree": 0}, "on_each_pair's_order": {"agree": 1, "disagree": 0}, "mean_difference": 0.135, "mean_absolute_difference_as_percent_of_the_mean_size": 6.3, "mean_absolute_difference_in_changes_between_members_as_percent_of_their_mean_size": 13.0}, "RPBE against r²SCAN": {"on_each_member's_sign": {"agree": 2, "disagree": 0}, "on_each_pair's_order": {"agree": 1, "disagree": 0}, "mean_difference": 0.45, "mean_absolute_difference_as_percent_of_the_mean_size": 20.9, "mean_absolute_difference_in_changes_between_members_as_percent_of_their_mean_size": 8.7}}}, {"quantity": "change in the ideal work of separation, in eV for each guest, when the interface is parted into two free faces, with the guest on the face of the other material", "methods_and_checks": ["r²SCAN relaxations, from a learned potential's search, with the other methods as single points on those structures, scaled to their own lattices. They're at 0 K, with one guest in a small periodic cell. In our tests on 6 cases at interfaces, twice the area moved the lowest segregation energy by 0.04 eV on average (8% of the mean size, and at most 0.11 eV), and the change in the work of separation by 0.07 eV on average (8% of the mean size, and at most 0.18 eV). Harder searches on other potentials found a form over 0.05 eV lower, in the bulk or at the interface, in none of 20 random cases, and on the faces in 4 of 20. None of those tests had a compound wire or SiO2. This sort missed its lab check, of the sign of a guest's effect on adhesion. With the guest in the lowest form that counted on either face, r²SCAN (in some cases r²SCAN+rVV10) had the right sign in 12 of 13 cases where it lowers a measured adhesion, and in 6 of 11 where it raises one (3 of 11 before we found values on oxides' faces unsound, and stopped counting them). With the guest kept on the wire's face those were 9 of 13 and 9 of 11. Most of the measurements are loose, and a bare face can be far more reactive than a real one."], "members": [{"member": "coincidence interface of Cu(111) with N-terminated TiN(111)", "r²SCAN": -3.73, "RPBE": -2.96}, {"member": "coincidence interface of Cu(111) with β-Si3N4(0001)", "note": "The clean Cu parts more easily within itself, so this isn't where the joint would break, and its own atoms may also gain by staying on the other face. So its faces are metastable, and the value of a guest that disturbs them is unsure by up to about 0.7 eV. The bare Si3N4 is rough and soft. "}]}]}